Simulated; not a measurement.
{"material": "amorphous Hf₆₁Ta₃₉ oxide", "nominal_atomic_percent": {"Hf": 19.09, "O": 68.7, "Ta": 12.21}, "how_its_cells_were_made": "The learned potential PET-MAD-S 1.6 cooled 6 melts of about 99 atoms (starting temperature 4400 to 4500 K) at 98 to 99 K/ps, with its pressure corrected to DFT's, to 45% of their starting temperature, and then to 300 K in a few ps. VASP, in r²SCAN+rVV10 without spin, then relaxed each glass's atoms and volume at 0 K. Springs kept the hot anions from pairing. So fast a quench leaves more disorder than a real glass has, and the composition may really crystallise or unmix.", "cell": "Number 4 of 6. One cell's values scatter about the glass's.", "atoms_in_the_cell": {"Hf": 19, "O": 68, "Ta": 12}, "structure": {"method": "A learned potential's quench, last relaxed in r²SCAN+rVV10 by our DFT code.", "cubic_cell_side_angstrom": 10.672, "positions_angstrom": {"Hf": [[6.03, 7.63, 7.62], [9.33, 7.64, 9.66], [0.81, 5.49, 3.39], [9.76, 0.01, 9.46], [2.19, 0.63, 4.1], [7.59, 10.3, 1.24], [3.11, 8.32, 4.86], [3.89, 10.28, 7.53], [6.85, 1.54, 4.06], [7.05, 8.87, 4.14], [5.78, 3.96, 6.09], [2.71, 7.25, 8.14], [4.3, 6.03, 0.13], [2.45, 4.1, 5.76], [2.07, 8.77, 0.19], [7.54, 4.94, 8.8], [4.29, 4.34, 3.1], [6.87, 3.28, 0.7], [8.23, 6.24, 5.53]], "O": [[0.66, 5.37, 1.43], [8.23, 9.4, 10.32], [9.91, 6.77, 6.46], [5.94, 9.64, 7.81], [2.08, 5.71, 7.01], [3.17, 4.76, 1.28], [9.43, 5.67, 9.08], [1.14, 3.56, 7.39], [10.22, 3.6, 3.35], [8.65, 6.95, 0.81], [2.88, 9.22, 8.93], [7.1, 10.55, 5.43], [1.89, 2.04, 5.49], [3.23, 9.67, 3.23], [0.23, 9.14, 10.13], [0.36, 0.69, 3.04], [6.17, 10.55, 3.17], [9.08, 4.44, 7.0], [10.18, 7.02, 3.67], [7.76, 4.53, 2.04], [6.7, 5.68, 6.84], [8.83, 1.82, 4.08], [1.77, 8.22, 6.51], [3.95, 3.34, 6.84], [8.7, 9.56, 2.82], [7.81, 4.36, 4.83], [0.28, 4.68, 5.37], [4.38, 5.06, 5.05], [8.18, 0.85, 8.47], [4.17, 8.07, 6.7], [0.2, 1.67, 9.15], [1.16, 9.47, 4.55], [8.09, 3.38, 9.89], [9.43, 0.69, 0.74], [3.37, 10.43, 5.66], [5.93, 3.72, 8.18], [5.3, 5.87, 2.13], [4.02, 7.93, 1.05], [9.44, 9.0, 5.2], [6.57, 8.44, 1.82], [0.92, 4.68, 9.44], [0.42, 2.75, 1.1], [5.09, 8.32, 3.92], [7.12, 7.9, 5.91], [3.15, 10.39, 0.83], [3.22, 1.64, 2.7], [2.82, 2.4, 10.52], [5.11, 2.97, 1.77], [6.34, 5.27, 10.59], [3.65, 4.5, 9.45], [5.35, 2.17, 10.17], [10.01, 1.97, 6.37], [9.27, 9.01, 8.05], [7.65, 1.76, 1.96], [4.67, 6.85, 8.9], [2.36, 4.11, 3.72], [0.91, 8.63, 1.9], [0.53, 7.24, 8.41], [7.44, 7.1, 8.92], [7.63, 6.86, 3.64], [0.53, 10.45, 7.32], [7.08, 2.26, 6.11], [5.43, 2.92, 4.26], [2.42, 6.89, 10.2], [2.83, 1.35, 8.14], [5.54, 0.03, 0.87], [2.26, 6.78, 3.97], [5.19, 1.24, 7.69]], "Ta": [[6.92, 0.62, 7.21], [0.13, 5.32, 7.7], [7.25, 6.3, 1.84], [1.55, 4.11, 0.36], [4.72, 9.3, 2.1], [0.96, 1.65, 7.46], [10.47, 8.85, 3.35], [9.46, 3.34, 5.23], [10.58, 8.69, 6.68], [4.19, 2.86, 8.76], [4.02, 1.48, 0.96], [9.87, 1.91, 2.27]]}}, "density": {"method": "The volume that VASP's r²SCAN+rVV10 gave after the learned potential's quench.", "known_error": "It was 4% from the measured density (root mean square) in 45 oxide glasses and dense films.", "g_per_cm3": 9.09}, "thermal_conductivity": {"method": "Calculated by the harmonic theory of Allen and Feldman, in r²SCAN+rVV10 without spin, by our plane-wave PAW DFT code. That relaxed the cell's atoms again at its volume, to 0.003 eV/Å, and found its force constants by perturbation theory, at 500 eV and Γ. They were interpolated to 4×4×4 wavevectors, with the long-ranged forces of the Born charges. A mode's diffusivity sums its couplings to the others by the heat flux, and we gave that sum's delta function a Gaussian's standard deviation of 1.1 meV, which is four spacings of the lower half of the modes. The modes have Bose–Einstein statistics, and the structure is frozen at every temperature. Anharmonicity, the long free paths of sound waves, any electrons' heat and a film's interfaces are left out.", "known_error": "It usually reads low, and it failed its check on films. For about 55 bulk oxide glasses at room temperature, it gave a median 0.8 of the measured value, and 0.65 to 1.1 for eight in ten. About a quarter of those were measured as diffusivities, which we multiplied by our own heat capacities. For 19 oxide and nitride films the median was 0.8 too, but that range was 0.5 to 1.6, and it predicted the changes between one laboratory's films no better than assuming none. In–Zn and In–Ga–Zn oxides read 0.45 to 0.75, and no oxide of Hf or Zr could be checked. Other temperatures are nearly unchecked, and the cold values can be much lower still, as Si₃N₄'s was at 100 K.", "at_300_k_w_per_m_k": 0.862, "along_x_y_and_z_at_300_k_w_per_m_k": [0.808, 0.883, 0.893], "by_temperature_w_per_m_k": {"100 K": 0.424, "150 K": 0.582, "200 K": 0.704, "250 K": 0.795, "300 K": 0.862, "400 K": 0.948, "500 K": 0.997, "600 K": 1.03}}, "dielectric_response": {"method": "Perturbation theory in r²SCAN+rVV10 by our DFT code, on a shifted 2×2×2 mesh, with the ions' part from the harmonic modes at Γ. One soft mode can dominate that part in a cell.", "known_error": "These weren't themselves checked against measurements. In 356 oxide cells both constants were a median 2% above those of a method in VASP, whose static constant erred by about 25% against measured oxides. That one was 1.6 to 1.8 times too high for five of nine films with much La or Zr, and only 0.4 to 0.6 of the four highest measured constants, those of Nb₂O₅, SrTa₂O₆, LaLuO₃ and a bismuth borate.", "electronic_dielectric_constant": 4.55, "static_dielectric_constant": 20.4, "mean_born_charges_e": {"Hf": 5.15, "O": -2.5, "Ta": 6.05}}, "run_times": ["r²SCAN+rVV10 relaxation, perturbation theory with a field and Allen–Feldman sums in our DFT code (99 atoms): 750 s on 16 vCPUs (AMD EPYC)."]}